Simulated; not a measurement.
{"formula": "Cs3AcNp2Te6", "space_group": "C2/m", "property": "magnetic ordering temperature, exchange couplings and magnons", "method": {"name": "r²SCAN linear response, with a classical Monte Carlo", "program": "The DFT code and UppASD 6.0.2", "known_error": "Our tests had too few crystals with such spins to give its error."}, "notes": ["These values belong to the calculated collinear order, which may well not be the real one, and another order would have others.", "The spins are turned slightly, with all the electrons free to relax, and the energy is mapped on E = −Σ J e·e over pairs of unit vectors, so a positive J favours parallel spins.", "The response is on a k-mesh of 64 points, with 132 empty bands and a smearing of 0.05 eV.", "The Curie–Weiss temperature is much rougher than an ordering temperature, and can have the wrong sign where couplings compete.", "With the same couplings, quantum spins S would have mean-field and Curie–Weiss temperatures (S + 1)/S times as large as these classical ones.", "The remaining notes are on the crystal's structure and ground state.", "A partly filled 5f shell has several states in r²SCAN, and a calculation can end in one that is up to 0.1 eV per atom above the lowest, with another gap and another ranking of the magnetic orders.", "The ground state's moments on neptunium are the spins alone, without the orbital moments that spin–orbit coupling brings. The real moments on neptunium, and their order, may be quite different, or they may vanish.", "Spin–orbit coupling, which is left out, splits the 5f bands of neptunium, and may change the band gap markedly.", "With moments on an open 5f shell, the gap in r²SCAN+rVV10 was typically one to two thirds of HSE06's in our tests, both without spin–orbit coupling, which may narrow them.", "r²SCAN+rVV10 can choose the wrong magnetic order, or give one to a crystal that really has none."], "caution": "Some of these results are doubtful; see the notes after them.", "values": {"curie_temperature_K": null}, "structure": {"cell": {"a": 8.148, "b": 14.143, "c": 9.285, "beta": 107.18}, "sites": [["Cs", "2a", 0, 0, 0], ["Cs", "4g", 0, 0.3374, 0], ["Ac", "2d", 0, 0.5, 0.5], ["Np", "4h", 0, 0.1673, 0.5], ["Te", "4i", 0.2193, 0, 0.6968], ["Te", "8j", 0.2394, 0.3274, 0.6992]], "relaxed_in": "r²SCAN+rVV10", "starting_structure": "a calculated one from the Alexandria database"}, "ground_state": {"method": "r²SCAN+rVV10", "program": "dft", "energy_above_hull_meV_per_atom": 0, "magnetic_order": "ferromagnetic", "kind_of_order_is_decided_in_this_method": false}, "notes_on_the_results": {"notes": ["Because of the f moments of Np, none of the figures below is given as a value.", "In this calculation it is an insulator. Its spins are Np 3.99 μB, with what they induce around them. Spin–orbit coupling is left out, and the functional describes the f moments of Np badly, so what follows may be far from the truth.", "The chief couplings in meV, each with the first atom's number of such neighbours: Np–Np +0.96 (2 at 4.70 Å), +0.79 (1 at 4.73 Å), −0.02 (6 at 8.16 Å).", "All of one atom's couplings add up to: Np +2.64 meV. The model fades them out between 7 and 14 Å, and each sum is of the faded ones, though the chief couplings are given whole.", "Cooled in UppASD, the model ends in another collinear order, 0.01 meV per spin below this order. That gain is 0.5% of the cooled state's energy. In that state the Np–Np pairs at 10.39 Å that are parallel in this order have a mean cosine of −1.00, and the Np–Np pairs at 10.42 Å that are parallel in this order have a mean cosine of −1.00.", "In a classical Monte Carlo (UppASD) the cooled state orders at 4.0 K, against 10 K in mean field. That state isn't the collinear order that was calculated. In one direction its order has next to no stiffness, since its layers or chains are hardly coupled or since couplings cancel, and a lone layer or chain of such spins never quite orders. So the Monte Carlo's figure is only an estimate: the temperature at which the order spreads across the finite sample that was simulated, or across one of its layers. Whether and where the real crystal orders would depend on its anisotropy and on quantum fluctuations, which are left out. The Curie–Weiss temperature is +10 K for these classical spins.", "In our tests this response put near neighbours' couplings up to about 4 meV too far in favour of the order that it started from. With couplings as weak as these, that can decide whether the order is stable, and raise its temperature and its magnons' energies and speeds.", "The remaining notes are on the crystal's structure and ground state.", "The magnetic order is undecided, since the states that were compared may fill their orbitals differently."]}, "run_times": {"this_property": ["r²SCAN single point (12 atoms, 40 k-points, spin-polarised, light settings): 94 s on 4 vCPUs (Intel Xeon).", "r²SCAN single point with exchange couplings (12 atoms, 4×4×4 k-mesh, spin-polarised): 7.4 min on 32 vCPUs (Intel Xeon).", "UppASD, classical Heisenberg Monte Carlo temperature scan with the model's ground state (2 spins and 42 couplings per cell, supercells of some thousands of spins): 61 s on 16 vCPUs (AMD EPYC).", "Together these used 4.3 vCPU-hours."]}}